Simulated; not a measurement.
{"property": "capture of carriers at a defect's level", "host": "α-quartz SiO₂", "formula": "SiO2", "space_group": "P3_221", "defect": "S on a site of O next to S on a site of O", "symbol": "S_O–S_O", "level": "(+1/0)", "method": "Every value is calculated by DFT, and not measured, in our plane-wave PAW DFT code. Each is under its method's name: the screened hybrid HSE06; DD-r²SCAN, which is r²SCAN with a share of 1/ε∞ = 0.417 of unscreened exact exchange; the middle-range hybrid HISS; or plain r²SCAN, whose gap is too narrow. The cell has 144 sites, on r²SCAN's lattice, with one mean-value k-point and smooth cutoffs centred on 510 eV (HSE06 and HISS) and 540 eV (DD-r²SCAN and r²SCAN). Each charge's start came from a search of many sites, shapes and spins in r²SCAN and HSE06, on an earlier build. HSE06 relaxed those starts. To find two states that a downhill path joins, one charge's structure is then given the other charge and relaxed. Each method relaxed both states at those spins, and followed each along the line through the minima, with closed shells kept unpolarised. Lower electronic states were searched for at both minima's structures, and not at the other points. The points take a looser SCF tolerance than the default, which moved a test's energy by under 0.2 meV. Where the carrier leaves its orbital on the defect, the difference of the two curves is extended as a straight line. Levels have Kumagai and Oba's correction (Phys. Rev. B 89, 195205), and count from that method's own band edges. The ions beyond the cell are added, as a second vibration that a point charge displaces, to the relaxation energies, Huang–Rhys factors, light, barriers and cross-sections. Cross-sections follow Alkauskas, Yan and Van de Walle (Phys. Rev. B 90, 075202), on each method's anharmonic curves. All take HSE06's electron–phonon coupling with the bands within 26 meV of the edge, uncorrected for the cell's charge, and a point charge's Sommerfeld factor at HSE06's harmonic mean mass. That analysis is by our own code. There is no spin–orbit coupling, dispersion term, vibrational entropy or narrowing of the gap by vibrations.", "lab_check": {"result": "This kind missed most of the marks that were set before it was compared with measurements. Only its levels passed. The figures are HSE06's, mostly for Si, Ge and GaN, and no gate oxide or silicon nitride was checked.", "levels": "Passed in HSE06 and DD-r²SCAN, and missed in the other two. 55 of 57 were found, and missed by 0.13 eV on average (10% of the gap), and by up to 0.67. DD-r²SCAN's missed by 0.13, HISS's by 0.18 and r²SCAN's by 0.28. Differences within a host missed by 0.14 eV, which is 90% of their mean size, though those over 0.2 eV had the right sign in 93% of pairs. The only three in oxides (Ga₂O₃ and ZnO) were all about 0.4 eV too shallow (34 to 71% of their depth). HSE06's gaps of GaN and AlN are 8% too narrow, and the other hybrids' 5 to 16% too wide. Oxides' gaps may be further off.", "relaxation_energies": "Missed. 20 were too large by 0.17 eV on average (53% of the measured mean), as an offset and not a factor, and the other hybrids' were larger still. In GaN about 0.07 eV of that comes from how the measured ones are defined. Changes within a host were good to 28%, and those over 0.1 eV had the right sign in 96% of pairs. Ten phonon energies were 37% too low, largely as they leave out the ions beyond the cell.", "light": "Missed. All 16 energies were too low, by 0.45 eV on average (17%; DD-r²SCAN's missed by 12% and HISS's by 11%) and by up to 1.3 in ZnO, though changes over 0.2 eV within a host all had the right sign. Ten widths in GaN were within 11% on average, but their order was unreliable.", "cross_sections": "Missed badly. 30 of 44 got a value. The 16 that release under three times their relaxation energy were off by a median factor of 10, and by up to 10⁵. The other 14 were off by a median factor of about 6,000, and by up to 10¹⁰ or more, nearly all too low, as were all 7 at attractive centres.", "barriers": "Missed. The cross-sections' own had a value for only 11, which missed by 0.02 eV on average, or as much as their size. Of the 16 classical barriers on the curves, 8 were under 0.1 eV, and the rest were 0.12 to 2.3 eV. So a high barrier or a small cross-section here doesn't show that the real capture is slow."}, "known_error": "A random sample, of 69 levels of 25 defects, was repeated in HSE06 in a cell about twice as large, at one k-point. In gaps over 2 eV the levels moved by 0.3% of the gap on average, the relaxation energies by 1.5% of their mean and the barriers by 5% of theirs. In narrower gaps those were 1.3%, 7% and 27%, the last mostly in a few cases. Cross-sections typically moved under twofold, but at worst by over 10⁵ (in Ge). By the later, fuller set of those repeats, about one in nine distances between the minima, and one in seven Huang–Rhys factors, moved by 10% or more. Searching 26 crossings in all coordinates changed their barriers by about 20% of their mean, and lowered 5 by over 0.1 eV. In a small cell, VASP's HSE06 repeated 172 sums of the two relaxation energies to 0.3% of their mean in the wider gaps, and to 0.5% in the narrower. In one more it ended in another electronic state, and was 55% higher. A barrier that rests on an extended curve is rough. Searching 61 defects again, with three times the random moves, found a lower state at 7 of their 183 stable charges (4%).", "definitions": "Q is the mass-weighted distance along the straight line from the higher charge's minimum (x = 0) to the lower's (x = 1). A charge's relaxation energy is its energy at the other's structure above its own minimum. Its phonon energy is from the cell's curvature along Q about that minimum, and its Huang–Rhys factor counts the phonons in its relaxation. A barrier on the curves is the least classical energy at which the two states meet, with the carrier at its band's edge. Tunnelling or a crossing off the line can make a real activation energy far lower, and a repulsive centre's field adds to it. Marcus's is (released − λ)²/4λ, for the mean relaxation energy λ, where the two are within twofold. A capture is inverted if it releases more than the final charge's relaxation energy. Light's energies are vertical ones, between the level and that band's edge. They're given where they lie in the gap and both charges keep the carrier on the defect, and don't show that it glows. A width is at half height, for a Gaussian. It takes one vibration along the line for all those in the cell, and so is narrower than they would give wherever soft and stiff ones both take part. A cross-section is for direct capture by many phonons alone, into one final structure, and is the coefficient over √(3kT/m), with the density-of-states mass. It leaves out capture through excited or hydrogen-like states, other vibrations, Auger capture and light, so a real one can be far larger. The carrier is taken to be in its band, though many oxides trap holes by themselves. A host's atom between the sites, with an empty site beside it, has sometimes just swung aside by about 1 Å, with its bonds whole. A small v is a vacancy.", "notes_with_values_in_HSE06_unless_they_name_another_method": ["Some of these results are doubtful; see the notes after them."], "band_gap_eV": {"HSE06": 7.82, "DD-r²SCAN": 10.58, "HISS": 8.97, "r²SCAN": 6.61}, "level_above_valence_band_eV": {"HSE06": 2.38, "DD-r²SCAN": 3.91, "HISS": 2.94, "r²SCAN": 1.61}, "distance_between_the_minima_u½Å": {"HSE06": 4.03, "DD-r²SCAN": 4.65, "HISS": 4.41, "r²SCAN": 3.84}, "longest_move_of_an_atom_Å": {"HSE06": 0.3, "DD-r²SCAN": 0.34, "HISS": 0.32, "r²SCAN": 0.28}, "part_of_each_relaxation_energy_from_ions_beyond_the_cell_eV": 0.33, "states": [{"charge": 1, "net_spin_μB": 1, "structure_in_HSE06": "One S lies 0.61 Å from a 2-fold site of O, with 2 Si at 2.13 to 2.16 Å and 1 S at 2.72 Å. One S lies 0.61 Å from a 2-fold site of O, with 2 Si at 2.13 to 2.16 Å and 1 S at 2.72 Å. Those two atoms are 2.72 Å apart.", "relaxation_energy_eV": {"HSE06": 1.11, "DD-r²SCAN": 1.26, "HISS": 1.2, "r²SCAN": 1.01}, "phonon_energy_meV": {"HSE06": 22, "DD-r²SCAN": 22, "HISS": 22, "r²SCAN": 22}, "Huang_Rhys_factor": {"HSE06": 37.0, "DD-r²SCAN": 44.0, "HISS": 42.0, "r²SCAN": 34.0}}, {"charge": 0, "net_spin_μB": 0, "structure_in_HSE06": "One S lies 0.66 Å from a 2-fold site of O, with 2 Si at 2.08 Å. One S lies 0.66 Å from a 2-fold site of O, with 2 Si at 2.08 Å. Those two atoms are 3.27 Å apart.", "relaxation_energy_eV": {"HSE06": 1.29, "DD-r²SCAN": 1.47, "HISS": 1.4, "r²SCAN": 1.21}, "phonon_energy_meV": {"HSE06": 21, "DD-r²SCAN": 19, "HISS": 20, "r²SCAN": 21}, "Huang_Rhys_factor": {"HSE06": 49.0, "DD-r²SCAN": 63.0, "HISS": 57.0, "r²SCAN": 45.0}}], "electron_capture": {"reaction": "S_O–S_O(+1) + e⁻ → S_O–S_O(0)", "centre": "attractive", "energy_released_eV": {"HSE06": 5.44, "DD-r²SCAN": 6.67, "HISS": 6.04, "r²SCAN": 5.0}, "barrier_on_the_curves_eV": {"HSE06": "over 2.5", "DD-r²SCAN": "over 2.5", "HISS": "over 2.5"}, "Marcus's_barrier_eV": {"HSE06": "over 2.5", "DD-r²SCAN": "over 2.5", "HISS": "over 2.5", "r²SCAN": "over 2.5"}, "emitted_light_eV": {"HSE06": 4.15, "DD-r²SCAN": 5.2, "HISS": 4.63, "r²SCAN": 3.79}, "its_width_at_0_K_eV": {"HSE06": 0.61, "DD-r²SCAN": 0.63, "HISS": 0.62, "r²SCAN": 0.6}, "absorbed_light_that_frees_the_carrier_eV": {"HSE06": 6.55, "DD-r²SCAN": 7.92, "HISS": 7.23, "r²SCAN": 6.01}, "doubts_on_the_cross_section": "In HSE06 the capture releases over three times its relaxation energy, where one vibration gives far too little, and other routes usually take over. The coupling along the line is very weak, as it is where symmetry forbids it, so other vibrations, or a band just past the edge, may carry the capture. An attractive centre often captures much faster through its hydrogen-like states.", "direct_multiphonon_cross_section_at_300_K_cm²": {"HSE06": "under 1e-24", "DD-r²SCAN": "under 1e-24", "HISS": "under 1e-24", "r²SCAN": "under 1e-24"}, "in_HSE06": {"coupling_eV_per_u½Å": 0.0001, "coupling_taken_at": "S_O–S_O(0)", "Sommerfeld_factor_at_300_K": 25.0}}, "hole_capture": {"reaction": "S_O–S_O(0) + h⁺ → S_O–S_O(+1)", "centre": "neutral", "energy_released_eV": {"HSE06": 2.38, "DD-r²SCAN": 3.91, "HISS": 2.94, "r²SCAN": 1.61}, "Marcus's_barrier_eV": {"HSE06": 0.29, "DD-r²SCAN": 1.19, "HISS": 0.52, "r²SCAN": 0.06}, "emitted_light_eV": {"HSE06": 1.27, "DD-r²SCAN": 2.66, "HISS": 1.74, "r²SCAN": 0.6}, "its_width_at_0_K_eV": {"HSE06": 0.54, "DD-r²SCAN": 0.55, "HISS": 0.55}, "absorbed_light_that_frees_the_carrier_eV": {"HSE06": 3.67, "DD-r²SCAN": 5.38, "HISS": 4.34, "r²SCAN": 2.82}, "doubts_on_the_cross_section": "With the coupling at S_O–S_O(0) instead, HSE06 gives 1.8e-19 cm².", "direct_multiphonon_cross_section_at_300_K_cm²": {"HSE06": 2.4e-18, "DD-r²SCAN": "under 1e-24", "HISS": 1.3e-20, "r²SCAN": 7.4e-16}, "in_HSE06": {"coupling_eV_per_u½Å": 0.0098, "coupling_taken_at": "S_O–S_O(+1)", "Sommerfeld_factor_at_300_K": 1.0, "coefficient_at_300_K_cm³_per_s": 1.4e-11, "cross_section_cm²": {"150 K": 1.3e-18, "450 K": 5.1e-18}, "its_activation_energy_near_300_K_eV": 0.04}}, "agreement_between_methods": {"the_level_lies": {"in the gap's lower half": "HSE06, DD-r²SCAN, HISS and r²SCAN"}, "the_lower_barrier_on_the_curves_is": {"the hole's": "HSE06, DD-r²SCAN, HISS and r²SCAN"}, "the_electron's_capture_is": {"inverted": "HSE06, DD-r²SCAN, HISS and r²SCAN"}, "the_hole's_capture_is": {"inverted": "HSE06, DD-r²SCAN, HISS and r²SCAN"}, "range_of_λ_among_the_hybrids_as_percent_of_its_mean": 13}, "atoms_in_HSE06": {"orbital_that_takes_the_carrier": "By Löwdin's projections at x = 0.5 and one k-point, which can make like atoms differ, it has 43% on S1 (mostly p) and 43% on S2 (mostly p), and 0% on the half of the atoms that is furthest from the defect.", "bonds_and_near_distances_that_change_most_Å_from_+1_to_0": ["S1–S2 2.72 → 3.27", "Si3–S2 2.157 → 2.076", "Si4–S1 2.157 → 2.076", "Si2–S1 2.135 → 2.078", "Si1–S2 2.135 → 2.078", "Si4–O3 1.596 → 1.613", "Si3–O2 1.596 → 1.613"], "columns": "atom | place at x = 0, in Å from the defect's middle | move to x = 1, in Å | moments at x = 0 and 1, in μB | Bader charges likewise", "nearest_atoms": ["S1 | -0.21 -0.12 1.34 | -0.07 0.08 0.27 | 0.41 0.00 | -1.08 -1.44", "S2 | 0.21 0.12 -1.34 | -0.03 0.11 -0.28 | 0.41 0.00 | -1.08 -1.44", "Si1 | 1.92 1.26 -0.74 | -0.10 -0.06 -0.05 | 0.02 0.00 | 3.25 3.24", "Si2 | -2.05 -1.03 0.74 | 0.10 0.06 0.05 | 0.02 0.00 | 3.25 3.24", "Si3 | 0.68 -1.43 -2.77 | 0.01 0.05 -0.06 | 0.03 0.00 | 3.25 3.24", "Si4 | 0.90 -1.30 2.76 | -0.05 0.01 0.06 | 0.03 0.00 | 3.25 3.24", "O1 | -0.26 -0.96 -3.97 | 0.02 -0.17 -0.14 | 0.02 0.00 | -1.67 -1.68", "O2 | 0.19 -2.77 -2.05 | 0.06 0.03 -0.02 | 0.00 0.00 | -1.67 -1.68", "O3 | 2.30 -1.55 2.05 | -0.06 -0.04 0.02 | 0.00 0.00 | -1.67 -1.68"]}, "curves_in_HSE06": {"columns": "x | Q in u½Å | the cell's energy in eV above its own minimum, of S_O–S_O(+1) | of S_O–S_O(0). Brackets mark a point that the curve leaves out, as one charge's electrons are changing their state there or before it, and a dash one that wasn't obtained.", "points": ["-1.31 | -5.29 | 2.659 | 7.157", "-1.03 | -4.13 | 1.445 | 5.086", "-0.72 | -2.91 | 0.641 | 3.390", "-0.40 | -1.61 | 0.175 | 2.059", "0.00 | 0.00 | 0.000 | 0.962", "0.25 | 1.01 | 0.057 | 0.515", "0.50 | 2.01 | 0.215 | 0.219", "0.75 | 3.02 | 0.458 | 0.053", "1.00 | 4.03 | 0.775 | 0.000", "1.40 | 5.65 | 1.426 | 0.129", "1.87 | 7.55 | 2.387 | 0.592", "2.35 | 9.48 | 3.570 | 1.402", "2.85 | 11.46 | (4.988) | 2.609"]}, "host_crystal": {"primitive_cell_Å": ["4.9192 0.0000 0.0000", "-2.4596 4.2602 0.0000", "0.0000 0.0000 5.4160"], "supercell_matrix": [[-2, 1, 0], [-2, -3, 0], [2, 1, 2]], "nearest_image_Å": 13, "means_over_directions_in_r²SCAN": {"optical_permittivity": 2.4, "static_permittivity": 4.5, "mean_longitudinal_optical_phonon_meV": 124}, "masses_of_one_band_and_valley_in_HSE06": {"electron": {"density_of_states": 0.49, "harmonic_mean": 0.49}, "hole": {"density_of_states": 4.2, "harmonic_mean": 3.0}}}, "notes_on_the_results": {"notes_with_values_in_HSE06_unless_they_name_another_method": ["This S_O–S_O(0) lies 0.11 eV above the lowest that was found at that charge, and so is metastable. The level between the two charges' lowest states is at 2.27 eV from the valence band's edge.", "A level that involves a strongly relaxed state can depend on the cell. "]}, "run_times": ["HSE06 relaxation and search for lower electronic states in our DFT code, 4 runs (144 atoms): 16 to 28 s each on one H100.", "HSE06 in our DFT code: both charges' relaxations, the points of both curves, and the searches for lower electronic states (144 atoms): 120 s on one H100.", "HSE06 relaxation of the perfect supercell, and band edges in the primitive cell, in our DFT code (144 atoms): 15 s on one H200.", "HSE06 electron–phonon couplings with the band edges in our DFT code (144 atoms): 102 s on one H100.", "DD-r²SCAN in our DFT code: both charges' relaxations, the points of both curves, and the searches for lower electronic states (144 atoms): 244 s on one H100.", "DD-r²SCAN relaxation of the perfect supercell, and band edges in the primitive cell, in our DFT code (144 atoms): 14 s on one H200.", "HISS in our DFT code: both charges' relaxations, the points of both curves, and the searches for lower electronic states (144 atoms): 156 s on one H100.", "HISS relaxation of the perfect supercell, and band edges in the primitive cell, in our DFT code (144 atoms): 24 s on one H200.", "r²SCAN in our DFT code: both charges' relaxations, the points of both curves, and the searches for lower electronic states (144 atoms): 533 s on 32 vCPUs (AMD EPYC 9755).", "r²SCAN relaxation of the perfect supercell, and band edges in the primitive cell, in our DFT code (144 atoms): 10 s on 32 vCPUs (AMD EPYC)."]}